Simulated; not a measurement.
{"formula": "Fe5Pt", "space_group": "P4/mmm", "property": "Bader charges", "method": {"name": "r²SCAN, with Bader's analysis of the density", "program": "our DFT code", "known_error": "In our tests on over 100 crystals, our DFT code's and VASP's mean charges of an element differed by 0.01 e in the median, and by about 0.3 e at most, in perchlorates, where our DFT code's match a calculation with all the electrons."}, "notes": ["Sites are numbered by element in the order of the structure's list, and are given only where an element's atoms differ by 0.05 e or more.", "A Bader charge is not an oxidation state: in a salt it's usually smaller, and in an alloy it also counts how the atoms share the space.", "Our own script averages the atoms' charges, and gives any maximum of the density on a bond between two like atoms of a non-metal or metalloid to those atoms.", "Electrons between the atoms, as in an electride, count as an atom's unless the density has a maximum there.", "The values leave out spin–orbit coupling.", "The remaining notes are on the crystal's structure and ground state.", "r²SCAN puts the magnetic metals Cr, Fe and Co too low in energy beside many of their compounds, so one that has been made can seem unstable, most of all where that element is among its competing phases.", "r²SCAN can give a metal moments that are too large, or that the real one lacks, and can choose the wrong order."], "values": {"mean_charges_e": {"Fe": 0.17, "Pt": -0.86}, "charges_of_unlike_sites_e": {"Fe1": 0.04, "Fe2": 0.4, "Fe3": 0.01}, "mean_basin_volumes_Å3": {"Fe": 11.4, "Pt": 18.1}}, "structure": {"cell": {"a": 2.889, "c": 8.983}, "sites": [["Fe", "1a", 0, 0, 0], ["Fe", "2g", 0, 0, 0.3143], ["Fe", "2h", 0.5, 0.5, 0.1589], ["Pt", "1d", 0.5, 0.5, 0.5]], "relaxed_in": "r²SCAN", "starting_structure": "a calculated one from the Alexandria database"}, "ground_state": {"method": "r²SCAN", "program": "our DFT code", "energy_above_hull_meV_per_atom": 33, "magnetic_order": "ferromagnetic"}, "notes_on_the_results": {"notes": ["The remaining notes are on the crystal's structure and ground state.", "The crystal lies 33 meV per atom above another structure of this formula, one from Alexandria in space group Cmmm."]}, "run_times": {"this_property": ["Our DFT code, r²SCAN single point with Bader charges (6 atoms, 1,152 k-points, spin-polarised): 98 s on 4 vCPUs (AMD EPYC)."]}}